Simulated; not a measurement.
{"reaction": "[Fe(C₂H₆O₇P₂)(H₂O)₄] ⇌ [Fe(C₂H₅O₇P₂)(H₂O)₄]⁻ + H⁺", "what": "Loss of a proton from Fe(II) with 1 × 1-hydroxyethane-1,1-diphosphonate, at a net charge of 0", "ligand": {"name": "1-hydroxyethane-1,1-diphosphonate", "as_a_neutral_molecule": "C₂H₈O₇P₂", "SMILES_without_its_movable_protons,_and_with_its_donors_numbered": "[O-:1]P([O-:2])(=[O:3])C(C)([O-:7])P([O-:4])([O-:5])=[O:6]"}, "about": "An equilibrium in water at 25 °C and infinite dilution, of the sort that decides what wet etches, cleans and polishes dissolve and keep in solution. A complex here has one central atom, and is given in its lowest form found, with whatever number of bound waters that has. Ions and ligands are crossed to fill series, so many of these species would really precipitate, polymerise or react further, or form too slowly to be seen, and none of that is considered.", "series": ["Loss of a proton from M(II) with 1 × 1-hydroxyethane-1,1-diphosphonate, at a net charge of 0", "Loss of a proton from Fe(II) with 1 × L, at a net charge of 0", "Loss of a proton from Fe(II) with n × 1-hydroxyethane-1,1-diphosphonate, at a net charge of +2 − 2n", "Loss of a proton from Fe(II) with 1 × 1-hydroxyethane-1,1-diphosphonate, at a net charge of q"], "method": {"solvent": "There are two models of the water, both inside a continuum. The fuller one gives each solute 12 explicit outer waters, beyond any that are bound to its centre. The other has no outer waters. The continuum has no hydrogen bonds, and hydrates small or highly charged ions too weakly, so without outer waters a reaction that neutralises charge is often too favourable by many powers of ten.", "structures": "The learned potential OrbMol-v2, with a cheap continuum and corrections from DFT, searched the number of bound waters, the donors, the protons' places, the shape and the conformation. The lowest forms were then relaxed in B3LYP-D4 by PySCF, in C-PCM water with SMD's radii, with def2-SVP on H to F, def2-TZVP on heavier atoms (less the main groups' f functions), and diffuse functions on N, chalcogens and halogens. They were ranked by their free energy in ωB97M-V, the main method, less 8 kJ/mol for each bound water, which is our estimate of its gain from outer waters. The lowest was given outer waters, as were any close second and any likely form with one or two more bound waters, which may last only among outer ones. The lowest of those was then taken, by that method and the potential's vibrations, or by DFT's own where those were in doubt. It's used in every method. The model with no outer waters uses the form from which that cluster was begun, which needn't be its own lowest. Except under its clusters, a species is described below as it is with no outer waters.", "outer_waters": "The learned potential searched about 250 arrangements of the outer waters on that form, and B3LYP-D4 relaxed the whole of the likeliest cluster in which the solute keeps its protons and ligands. Its vibrations are from one-sided differences of DFT's forces, less the potential's estimate of their anharmonic error. A solute X has the chemical potential of X(H₂O)₁₂, less that of (H₂O)₁₂ at a twelfth of the liquid's concentration. One minimum so stands for the liquid's many arrangements. Bound waters may come off as it relaxes, which leaves more than 12 outer ones, and those further ones are subtracted at water's own chemical potential. The solute's conformation isn't searched again among the waters, so it may keep an inner hydrogen bond that they would really open. A free ligand, or an ion with only water's ligands, usually has the mean of two or three independent searches. Any CCSD(T) value with outer waters is ωB97M-V's, plus what CCSD(T) changes in the reaction without them, in which each proton is for this counted as H₃O⁺ less H₂O. There is none if a species has another form among the waters.", "free_energies": "All methods share the terms for nuclear motion: a rigid rotor with B3LYP-D4's unscaled harmonic vibrations, from differences of its forces, with Grimme's free-rotor entropy for modes under about 100 cm⁻¹. Small imaginary wavenumbers, which waters' nearly free turns often give, count as real. The terms include the spin's multiplicity and the symmetry number, which for a complex and its clusters is that of its donors on the nearest ideal polyhedron, halved if it's chiral and its ligand isn't. A linear complex has the whole molecule's, if that is larger. Other forms, conformers and orbital degeneracy aren't counted. Solutes are at 1 mol/L, and water is the pure liquid.", "stand_ins": "So it searched again, with a closed-shell element standing in for the centre, for the forms and outer waters of [Fe(C₂H₅O₇P₂)(H₂O)₄]⁻. DFT relaxed both results with the real element, and the second was taken if it was clearly lower or a new form.", "energies": "Final energies are single points by PySCF, in the def2-TZVPD basis with density fitting, in SMD's continuum of water at 25 °C, with SMD18's radii for Br and I and at least 2 Å for each metal. Elements past Kr have def2's scalar-relativistic core potentials, and there is no other relativity, no spin–orbit coupling and no counterpoise correction. The second continuum is C-PCM, with 1.2 times the van der Waals radii (1.32 Å for H, and at least 2.4 Å for metals) and no surface tensions. The values in a vacuum are on the same structures. There most ions with two or more negative charges don't bind their last electrons, which only the basis holds in. Open shells are unrestricted. Several fillings of the centre's open shell were tried where its levels lie close.", "water": "With outer waters, a water molecule's chemical potential is the step from (H₂O)₁₂ to (H₂O)₁₃, by the means of about 16 searches of each. Without them, it's that of one molecule in the continuum, at 55.34 mol/L.", "protons": "With outer waters, the proton's chemical potential is calculated, as the step from (H₂O)₁₂ to H⁺(H₂O)₁₂. Without them it isn't calculated: its hydration free energy is −1112.5 kJ/mol, which Tissandier and colleagues derived from measurements (as given by Kelly, Cramer and Truhlar, J. Phys. Chem. B 111, 408).", "properties": "Charges, spins and Wiberg's bond orders are of ωB97M-V's orbitals in SMD, in intrinsic atomic orbitals that are built on the free atoms' Hartree–Fock orbitals. The frontier levels are that calculation's too, where the lowest empty one is often a diffuse state, and the dipole is about the centre of mass.", "tests": "Of 464 species that were searched again with twice the starts, 13 came out over 14 kJ/mol lower with outer waters, which is 2.5 powers of ten in a constant, and 13 as much higher. The largest fall was 25 kJ/mol. Of 925 searches of outer waters on ions that had several, 1 ended over 25 kJ/mol above their middle one, or the lower of two. Such a stray is left out, but wouldn't be noticed in a complex with a ligand, which nearly always has only one. In 189 reactions with no outer waters, ωB97M-V/def2-QZVPPD was 2.9 kJ/mol from the main method on average (4.2% of their free energies' mean size). In 189 reactions with no outer waters, ωB97M-V by Psi4 was 0.9 kJ/mol from the main method on average (1.3% of their free energies' mean size).", "runs": "The runs below include those on rival forms, whose warnings needn't apply to the forms that are used."}, "results": [{"model": "with 12 outer waters", "equation": "[Fe(C₂H₆O₇P₂)(H₂O)₄] ⇌ [Fe(C₂H₅O₇P₂)(H₂O)₄]⁻ + H⁺", "known_error": "Against 183 pKa values of complexes and oxoacids that were measured, or follow from measured constants, ωB97M-V's values with 12 outer waters were 1.6 powers of ten off on average (26% of their mean size), with a mean error of −0.3. The other methods' average misses were: PBE0-D3(BJ) 2.2, r²SCAN-D4 2.6, CCSD(T) 2.1 (on 81). Between like-charged cases that differ only in the ion or the ligand, the 1548 changes were off by 55% of their measured mean size, and 90% of the 1221 of a power of ten or more had the right sign. Within one oxidation state, the 563 changes were off by 80% of their measured mean size, and 85% of the 362 of a power of ten or more had the right sign. The check of ωB97M-V, whose marks were 2 powers of ten, 50% and 85%, was missed. For the 50 with this case's charges, the mean error was −1.0, with a standard deviation of 2.2. For the 4 with this ligand, the mean error was +0.4. Too few have this ion to give an error for those.", "scatter": "Independent searches of one solute's outer waters scatter by about 6 kJ/mol, which here is a standard deviation of about 1.4 in the value.", "pKa": {"ωB97M-V": 4.4, "PBE0-D3(BJ)": 4.1, "r²SCAN-D4": 3.7}, "agreement": "The 3 methods agree in sign, and span 0.7, or 16% of ωB97M-V's value. They share the structures and the model of the water, whose errors aren't in that spread."}, {"model": "with no outer waters", "equation": "[Fe(C₂H₆O₇P₂)(H₂O)₄] ⇌ [Fe(C₂H₅O₇P₂)(H₂O)₄]⁻ + H⁺", "known_error": "Against 184 pKa values of complexes and oxoacids that were measured, or follow from measured constants, ωB97M-V's values with no outer waters were 3.7 powers of ten off on average (61% of their mean size), with a mean error of −1.6. The other methods' average misses were: PBE0-D3(BJ) 3.7, r²SCAN-D4 3.6, LC-ωPBE-D3(BJ) 3.8, CCSD(T) 4.3 (on 98). Between like-charged cases that differ only in the ion or the ligand, the 1583 changes were off by 91% of their measured mean size, and 87% of the 1256 of a power of ten or more had the right sign. Within one oxidation state, the 564 changes were off by 118% of their measured mean size, and 85% of the 363 of a power of ten or more had the right sign. The check of ωB97M-V, whose marks were 2 powers of ten, 50% and 85%, was missed. For the 51 with this case's charges, the mean error was −1.4, with a standard deviation of 3.9. For the 4 with this ligand, the mean error was +0.4. Too few have this ion to give an error for those.", "pKa": {"ωB97M-V": 4.5, "PBE0-D3(BJ)": 7.2, "r²SCAN-D4": 5.5, "LC-ωPBE-D3(BJ)": 7.1}, "agreement": "The 4 methods agree in sign, and span 2.7, or 60% of ωB97M-V's value. They share the structures and the model of the water, whose errors aren't in that spread.", "in_another_continuum": {"ωB97M-V in C-PCM": 7.0}}], "free_energy's_parts_kJ_per_mol": {"ωB97M-V energy in a vacuum": 1420.3, "ωB97M-V SMD solvation": -238.0, "the protons' cited hydration": -1112.5, "B3LYP-D4 nuclear motion, with spin and symmetry": -43.9, "total with no outer waters": 25.8, "ωB97M-V change to the model with outer waters": -1.0, "total with 12 outer waters": 24.8}, "species": [{"species": "[Fe(C₂H₆O₇P₂)(H₂O)₄]", "spin": "quintet", "spins_tried": ["quintet"], "ωB97M-V_⟨S²⟩": 6.005, "coordination_number": 6, "shape": "octahedral", "opposite_each_other": ["H₂O and H₂O", "H₂O and phosphoryl O of C₂H₆O₇P₂", "H₂O and phosphoryl O of C₂H₆O₇P₂"], "bonds_to_the_centre": [{"donor": "phosphoryl O of C₂H₆O₇P₂", "B3LYP-D4_lengths_Å": [2.065, 2.177], "ωB97M-V_bond_orders": [0.22, 0.16]}, {"donor": "H₂O", "B3LYP-D4_lengths_Å": [2.157, 2.16, 2.192, 2.231], "ωB97M-V_bond_orders": [0.16, 0.15, 0.15, 0.14]}], "ωB97M-V_charges_e": {"Fe": 1.42, "C₂H₆O₇P₂": -1.61, "H₂O, on average": 0.05}, "ωB97M-V_spin_on_the_centre": 3.79, "the_ligands'_movable_protons_are_on": {"phosphoryl O": 2, "alcohol O": 1}, "most_positive_proton": {"on": "O", "ωB97M-V_charge_e": 0.436, "B3LYP-D4_bond_length_Å": 0.971}, "ωB97M-V_levels_eV": {"highest filled": -8.407, "lowest empty": 0.544}, "ωB97M-V_dipole_D": 16.71, "ωB97M-V_SMD_solvation_energy_kJ_per_mol": -220.2, "B3LYP-D4_zero_point_energy_kJ_per_mol": 539.1, "symmetry_number": 2, "searched": {"relaxations by the learned potential": 924, "constitutions ranked by DFT": 91, "forms that DFT began to relax": 12}, "other_forms": [{"form": "[Fe(C₂H₆O₇P₂)(H₂O)₃]", "spin": "quintet", "shape": "octahedral", "donors": {"phosphoryl O of C₂H₆O₇P₂": 2, "alcohol OH of C₂H₆O₇P₂": 1, "H₂O": 3}, "the_ligands'_movable_protons_are_on": {"phosphoryl O": 2, "alcohol O, bound to the centre": 1}, "free_energy_above_it_with_no_outer_waters_kJ_per_mol": {"ωB97M-V": 4.9, "PBE0-D3(BJ)": 5.3, "r²SCAN-D4": 8.6, "LC-ωPBE-D3(BJ)": 0.1}}, {"form": "[Fe(C₂H₆O₇P₂)(H₂O)₅]", "spin": "quintet", "shape": "octahedral", "donors": {"phosphoryl O of C₂H₆O₇P₂": 1, "H₂O": 5}, "the_ligands'_movable_protons_are_on": {"phosphoryl O": 2, "alcohol O": 1}, "free_energy_above_it_with_no_outer_waters_kJ_per_mol": {"ωB97M-V": 21.4, "PBE0-D3(BJ)": 17.6, "r²SCAN-D4": 16.8, "LC-ωPBE-D3(BJ)": 22.4}}], "B3LYP-D4_harmonic_wavenumbers_cm⁻¹": "39 44 60 67 89 100 105 108 122 137 142 149 154 168 187 198 203 217 230 246 251 263 272 280 284 296 302 320 322 326 337 341 357 377 386 416 448 450 475 493 500 518 523 527 532 538 625 786 830 831 853 870 926 982 985 1023 1056 1079 1115 1133 1162 1168 1327 1385 1435 1448 1573 1575 1576 1591 3044 3130 3147 3317 3319 3677 3735 3746 3748 3758 3807 3812 3825 3836", "B3LYP-D4_atoms_Å": "Fe 0.000 0.000 0.000; O 1.537 -1.273 -0.869; P 2.208 -2.292 0.027; O 3.087 -3.295 -0.866; O 1.325 -3.147 0.893; C 3.379 -1.405 1.172; C 4.816 -1.376 0.655; O 3.363 -2.075 2.442; P 2.756 0.322 1.447; O 1.242 0.260 1.629; O 3.428 0.745 2.844; O 3.250 1.286 0.410; H 4.866 -0.918 -0.342; H 5.454 -0.794 1.337; H 5.210 -2.400 0.595; O -1.148 -0.363 -1.790; O -0.942 -1.702 1.010; O 0.960 1.778 -0.947; O -1.566 1.282 0.756; H 1.050 1.685 -1.907; H -2.410 0.880 1.017; H -0.235 -2.398 1.024; H -1.538 0.416 -2.219; H 2.517 -2.552 2.518; H 3.250 0.117 3.567; H -0.673 -0.838 -2.491; H -1.704 -2.095 0.558; H 3.594 -2.872 -1.581; H -1.795 2.082 0.258; H 1.884 1.734 -0.587", "forms_compared_with_outer_waters": {"about": "Each is from its own search, and as DFT left it. Their free energies are by ωB97M-V and the learned potential's vibrations, and are unsure by about 10 kJ/mol. ", "forms": [{"form": "[Fe(C₂H₆O₇P₂)(H₂O)₄]", "spin": "quintet", "shape": "octahedral", "donors": {"phosphoryl O of C₂H₆O₇P₂": 2, "H₂O": 4}, "the_ligands'_movable_protons_are_on": {"phosphoryl O": 2, "alcohol O": 1}, "free_energy_kJ_per_mol": 0}, {"form": "[Fe(C₂H₆O₇P₂)(H₂O)₅]", "spin": "quintet", "shape": "octahedral", "donors": {"phosphoryl O of C₂H₆O₇P₂": 1, "H₂O": 5}, "the_ligands'_movable_protons_are_on": {"phosphoryl O": 2, "alcohol O": 1}, "free_energy_kJ_per_mol": 33}]}, "its_clusters_with_outer_waters": [{"hydrogen_bonds_given_to_the_outer_waters": 5, "hydrogen_bonds_taken_from_them": 6, "ωB97M-V_charge_on_them_e": 0.13, "B3LYP-D4_bonds_to_the_centre_Å": {"phosphoryl O of C₂H₆O₇P₂": [2.069, 2.195], "H₂O": [2.131, 2.18, 2.197, 2.274]}, "ωB97M-V_chemical_potential_less_that_with_no_outer_waters_kJ_per_mol": -37.9}], "the_first_cluster's_B3LYP-D4_atoms_Å": "Fe 0.000 0.000 0.000; O 1.620 -1.257 -0.784; P 2.518 -2.007 0.207; O 3.368 -3.086 -0.572; O 1.801 -2.692 1.341; C 3.721 -0.785 0.907; C 4.872 -0.517 -0.061; O 4.299 -1.341 2.092; P 2.825 0.814 1.298; O 1.338 0.490 1.500; O 3.445 1.331 2.648; O 3.070 1.848 0.229; H 4.499 -0.212 -1.045; H 5.524 0.278 0.329; H 5.466 -1.434 -0.180; O -1.300 -0.225 -1.674; O -0.790 -1.796 0.989; O 0.770 1.807 -1.146; O -1.562 1.204 0.927; H 0.973 1.546 -2.058; H -2.432 0.785 1.013; H 0.042 -2.258 1.243; H -1.968 0.477 -1.705; H 3.602 -1.676 2.677; H 3.290 0.766 3.498; H -0.848 -0.215 -2.561; H -1.204 -2.399 0.319; H 3.674 -2.837 -1.519; H -1.701 2.046 0.423; H 1.651 1.976 -0.719; O 1.320 -2.009 3.984; H 1.485 -2.256 3.046; H 0.620 -1.325 3.934; O -0.184 0.370 3.735; H -1.091 0.521 3.430; H 0.380 0.505 2.934; O -1.734 -3.493 -0.936; H -1.062 -3.297 -1.634; H -2.580 -3.209 -1.312; O 0.332 -2.862 -2.654; H 0.830 -2.349 -1.973; H 0.079 -2.172 -3.300; O 2.600 -0.152 -3.067; H 2.283 -0.464 -2.185; H 3.110 0.673 -2.881; O 4.071 -2.519 -2.988; H 3.495 -3.154 -3.480; H 3.654 -1.638 -3.138; O 2.222 -4.216 -4.116; H 2.313 -5.125 -3.790; H 1.498 -3.817 -3.573; O -1.386 3.431 -0.597; H -0.576 2.988 -0.941; H -1.981 3.504 -1.359; O 4.056 2.073 -2.312; H 3.699 2.918 -2.624; H 3.784 2.016 -1.365; O 3.061 -0.005 4.799; H 2.427 0.565 5.296; H 2.520 -0.791 4.537; O 0.064 -0.382 -3.973; H 1.014 -0.160 -3.794; H -0.182 0.058 -4.800; O 1.027 1.523 5.892; H 0.482 1.221 5.125; H 1.155 2.474 5.754"}, {"species": "[Fe(C₂H₅O₇P₂)(H₂O)₄]⁻", "spin": "quintet", "spins_tried": ["quintet"], "ωB97M-V_⟨S²⟩": 6.006, "coordination_number": 6, "shape": "octahedral", "opposite_each_other": ["H₂O and H₂O", "H₂O and phosphoryl O of C₂H₅O₇P₂", "H₂O and phosphoryl O of C₂H₅O₇P₂"], "bonds_to_the_centre": [{"donor": "phosphoryl O of C₂H₅O₇P₂", "B3LYP-D4_lengths_Å": [2.027, 2.169], "ωB97M-V_bond_orders": [0.25, 0.16]}, {"donor": "H₂O", "B3LYP-D4_lengths_Å": [2.179, 2.184, 2.198, 2.229], "ωB97M-V_bond_orders": [0.15, 0.14, 0.15, 0.14]}], "ωB97M-V_charges_e": {"Fe": 1.41, "C₂H₅O₇P₂": -2.54, "H₂O, on average": 0.03}, "ωB97M-V_spin_on_the_centre": 3.78, "the_ligands'_movable_protons_are_on": {"phosphoryl O": 1, "alcohol O": 1}, "most_positive_proton": {"on": "O", "ωB97M-V_charge_e": 0.433, "B3LYP-D4_bond_length_Å": 0.971}, "ωB97M-V_levels_eV": {"highest filled": -8.152, "lowest empty": 0.626}, "ωB97M-V_dipole_D": 21.8, "ωB97M-V_SMD_solvation_energy_kJ_per_mol": -458.3, "B3LYP-D4_zero_point_energy_kJ_per_mol": 510.4, "symmetry_number": 2, "searched": {"relaxations by the learned potential": 616, "constitutions ranked by DFT": 64, "forms that DFT began to relax": 18}, "other_forms": [{"form": "[Fe(C₂H₅O₇P₂)(H₂O)₅]⁻", "spin": "quintet", "shape": "octahedral", "donors": {"phosphoryl O of C₂H₅O₇P₂": 1, "H₂O": 5}, "the_ligands'_movable_protons_are_on": {"alcohol O": 1, "phosphoryl O": 1}, "free_energy_above_it_with_no_outer_waters_kJ_per_mol": {"ωB97M-V": 13.9, "PBE0-D3(BJ)": 10.2, "r²SCAN-D4": 9.9, "LC-ωPBE-D3(BJ)": 14.3}}, {"form": "[Fe(C₂H₅O₇P₂)(H₂O)₃]⁻", "spin": "quintet", "shape": "trigonal bipyramidal", "donors": {"phosphoryl O of C₂H₅O₇P₂": 2, "H₂O": 3}, "the_ligands'_movable_protons_are_on": {"phosphoryl O": 1, "alcohol O": 1}, "free_energy_above_it_with_no_outer_waters_kJ_per_mol": {"ωB97M-V": 18.8, "PBE0-D3(BJ)": 14.5, "r²SCAN-D4": 19.6, "LC-ωPBE-D3(BJ)": 12.3}}], "B3LYP-D4_harmonic_wavenumbers_cm⁻¹": "38 64 67 93 104 110 111 129 134 141 151 155 159 178 200 208 219 232 236 256 260 270 274 285 303 306 310 332 340 344 361 384 404 410 454 457 479 499 502 507 524 532 542 551 573 627 782 820 889 908 946 984 991 1006 1043 1082 1103 1123 1134 1153 1344 1382 1433 1443 1569 1578 1586 1591 2961 3037 3119 3142 3250 3582 3741 3753 3756 3809 3814 3828 3832", "B3LYP-D4_atoms_Å": "Fe 0.000 0.000 0.000; O -0.139 1.443 -1.613; P -1.403 2.285 -1.620; O -1.732 3.001 -0.337; O -1.255 3.436 -2.747; C -2.806 1.255 -2.237; C -4.131 1.990 -2.055; O -2.573 1.063 -3.650; P -2.796 -0.449 -1.435; O -2.000 -0.310 -0.112; O -4.217 -0.901 -1.200; O -2.013 -1.290 -2.457; H -4.358 2.128 -0.989; H -4.097 2.981 -2.533; H -4.945 1.408 -2.511; O 2.115 0.520 0.077; O 0.406 -1.399 1.627; O -0.404 1.590 1.508; O 0.398 -1.548 -1.509; H -1.140 3.072 -3.642; H -2.156 0.181 -3.730; H 2.726 -0.219 0.232; H 2.436 0.955 -0.730; H 0.169 -2.326 1.467; H 0.007 -1.176 2.483; H -0.896 2.255 0.954; H 0.385 2.047 1.836; H -0.502 -1.556 -1.967; H 0.522 -2.439 -1.149", "forms_compared_with_outer_waters": {"about": "Each is from its own search, and as DFT left it. Their free energies are by ωB97M-V and the learned potential's vibrations, and are unsure by about 10 kJ/mol. ", "forms": [{"form": "[Fe(C₂H₅O₇P₂)(H₂O)₄]⁻", "spin": "quintet", "shape": "octahedral", "donors": {"phosphoryl O of C₂H₅O₇P₂": 2, "H₂O": 4}, "the_ligands'_movable_protons_are_on": {"phosphoryl O": 1, "alcohol O": 1}, "free_energy_kJ_per_mol": 0}, {"form": "[Fe(C₂H₅O₇P₂)(H₂O)₅]⁻", "spin": "quintet", "shape": "octahedral", "donors": {"phosphoryl O of C₂H₅O₇P₂": 1, "H₂O": 5}, "the_ligands'_movable_protons_are_on": {"alcohol O": 1, "phosphoryl O": 1}, "free_energy_kJ_per_mol": 8}]}, "its_clusters_with_outer_waters": [{"hydrogen_bonds_given_to_the_outer_waters": 5, "hydrogen_bonds_taken_from_them": 10, "ωB97M-V_charge_on_them_e": -0.28, "B3LYP-D4_bonds_to_the_centre_Å": {"phosphoryl O of C₂H₅O₇P₂": [2.075, 2.189], "H₂O": [2.122, 2.214, 2.219, 2.231]}, "ωB97M-V_chemical_potential_less_that_with_no_outer_waters_kJ_per_mol": -46.0}], "the_first_cluster's_B3LYP-D4_atoms_Å": "Fe 0.000 0.000 0.000; O -0.299 1.235 -1.641; P -1.421 2.272 -1.699; O -1.437 3.219 -0.528; O -1.226 3.104 -3.038; C -3.049 1.400 -1.908; C -4.198 2.372 -1.660; O -3.129 0.942 -3.271; P -3.136 -0.119 -0.819; O -2.156 0.151 0.346; O -4.558 -0.336 -0.335; O -2.645 -1.245 -1.739; H -4.223 2.689 -0.610; H -4.096 3.267 -2.293; H -5.151 1.881 -1.899; O 2.211 0.014 -0.185; O 0.203 -1.448 1.538; O 0.127 1.805 1.276; O -0.068 -1.590 -1.563; H -0.912 2.534 -3.813; H -2.783 0.029 -3.294; H 2.562 -0.865 -0.397; H 2.444 0.578 -0.964; H 0.161 -2.356 1.143; H -0.585 -1.401 2.139; H -0.427 2.460 0.781; H 1.017 2.190 1.311; H -1.057 -1.549 -1.728; H 0.089 -2.466 -1.153; O -3.152 4.613 0.969; H -2.521 4.188 0.333; H -2.616 5.243 1.473; O -0.379 1.572 -5.001; H -1.170 1.267 -5.472; H 0.043 0.754 -4.635; O -2.167 -1.014 2.779; H -1.912 -0.260 3.353; H -2.298 -0.586 1.894; O -1.231 1.474 3.818; H -0.578 1.543 3.094; H -2.044 1.822 3.381; O -0.162 -3.763 0.178; H -1.152 -3.821 0.072; H 0.157 -4.664 0.335; O -3.315 2.111 2.154; H -2.907 1.537 1.469; H -3.274 3.025 1.787; O -4.463 -2.356 1.587; H -4.579 -1.629 0.929; H -3.828 -1.987 2.229; O -5.876 1.129 1.558; H -5.081 1.573 1.922; H -5.477 0.587 0.836; O -2.805 -3.624 -0.305; H -2.765 -2.832 -0.895; H -3.368 -3.311 0.440; O 2.255 1.534 -2.432; H 1.296 1.646 -2.216; H 2.615 2.423 -2.565; O 1.058 -0.568 -3.951; H 0.660 -0.980 -3.152; H 1.701 0.069 -3.583; O -3.481 2.439 -5.564; H -2.903 3.213 -5.493; H -3.332 1.947 -4.726"}], "run_times": ["a search by a learned potential (OrbMol-v2, with a cheap continuum), with single points by B3LYP-D4 in C-PCM water in PySCF (33 atoms): 1,242 s on 16 vCPUs (AMD EPYC).", "relaxation of the likeliest forms by B3LYP-D4 in C-PCM water, in PySCF, 5 runs (27 to 33 atoms): 499 to 3,862 s each on 16 vCPUs (AMD EPYC, Intel Xeon).", "a search by a learned potential (OrbMol-v2, with a cheap continuum), with single points and forces by B3LYP-D4 in C-PCM water in PySCF, 3 runs (32 to 33 atoms): 2,222 to 2,346 s each on 16 vCPUs (AMD EPYC, Intel Xeon).", "a search by a learned potential (OrbMol-v2, with a cheap continuum), with single points by B3LYP-D4 in C-PCM water in PySCF (3 atoms): 18 s on 8 vCPUs (AMD EPYC).", "relaxation of the likeliest forms by B3LYP-D4 in C-PCM water, in PySCF (3 atoms): 17 s on 4 vCPUs (AMD EPYC).", "vibrations by B3LYP-D4 in C-PCM water, in PySCF (3 atoms): 5 s on 4 vCPUs (AMD EPYC).", "def2-TZVPD single points in PySCF, in four functionals in SMD water, and in ωB97M-V also in C-PCM and a vacuum (3 atoms): 11 s on 4 vCPUs (AMD EPYC).", "def2-TZVPD single points in PySCF, in four functionals in SMD water, and in ωB97M-V also in C-PCM and a vacuum, 12 runs (26 to 33 atoms): 1,092 to 2,556 s each on 8 vCPUs (AMD EPYC, Intel Xeon).", "vibrations by B3LYP-D4 in C-PCM water, in PySCF, 8 runs (26 to 33 atoms): 1,006 to 2,522 s each on 32 vCPUs (AMD EPYC, Intel Xeon).", "a search of outer waters by a learned potential (OrbMol-v2, with a cheap continuum), 4 runs (65 to 69 atoms): 1,528 to 1,869 s each on 32 vCPUs (AMD EPYC, Intel Xeon).", "relaxation with outer waters by B3LYP-D4 in C-PCM water, in PySCF, 6 runs (65 to 69 atoms): 2,898 to 4,928 s each on 32 vCPUs (AMD EPYC, Intel Xeon).", "def2-TZVPD single points in PySCF, in three functionals in SMD water, 4 runs (65 to 69 atoms): 1,511 to 1,701 s each on 60 vCPUs (AMD EPYC, Intel Xeon).", "vibrations with outer waters by B3LYP-D4 in C-PCM water, in PySCF, 14 runs (65 to 66 atoms): 2,925 to 4,742 s each on 32 vCPUs (AMD EPYC, Intel Xeon).", "a search by a learned potential (OrbMol-v2, with a cheap continuum and a closed-shell stand-in for the centre), with single points and forces by B3LYP-D4 in C-PCM water in PySCF (32 atoms): 2,709 s on 16 vCPUs (AMD EPYC).", "a search of outer waters by a learned potential (OrbMol-v2, with a cheap continuum), with a closed-shell stand-in for the centre, 2 runs (65 to 68 atoms): 2,163 to 2,196 s each on 32 vCPUs (AMD EPYC)."]}